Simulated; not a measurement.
{"formula": "CrAgAu6", "space_group": "P4/mmm", "property": "magnetocrystalline anisotropy and orbital moments", "method": {"name": "r²SCAN with spin–orbit coupling, in the projected form, by second variation, summed by tetrahedra", "program": "dft", "known_error": "On 20 ferromagnetic metals in our tests, given their measured structures and orders, it had the measured easy direction for 16 and the anisotropy constant within a factor of two for 10, but another order can reverse its sign. r²SCAN has no unique form for spins that can tilt. On 60 random magnets with small cells, in the DFT code but with smearing, older PAW data and coarser k-meshes, the spin–orbit part in its multicollinear form, which we trust less, differed from the projected form's by a median of 21%, and had the other sign for 6. In the projected form, second variation came within 10% of self-consistent runs for 56 of the 58 of those that had both."}, "notes": ["The anisotropy field is 2K/M, the magnetic hardness is √(K/μ₀M²), and the bound on the energy product is for a coercivity as large as that field.", "With so heavy an element, second variation can be a third off a self-consistent result.", "The anisotropy is for 0 K, and includes the dipolar energy. We haven't tested the orbital moments against measurements.", "An element's sites are numbered as they come in the structure.", "The remaining notes are on the crystal's structure and ground state.", "r²SCAN puts the magnetic metals Cr, Fe and Co too low in energy beside many of their compounds, so one that has been made can seem unstable, most of all where that element is among its competing phases.", "r²SCAN can give a metal moments that are too large, or that the real one lacks, and can choose the wrong order."], "structure": {"cell": {"a": 4.112, "c": 8.158}, "sites": [["Cr", "1a", 0, 0, 0], ["Ag", "1b", 0, 0, 0.5], ["Au", "1c", 0.5, 0.5, 0], ["Au", "1d", 0.5, 0.5, 0.5], ["Au", "4i", 0, 0.5, 0.246]], "relaxed_in": "r²SCAN", "starting_structure": "a calculated one from the Alexandria database"}, "values": {"anisotropy_constant_MJ_per_m3": 0.4, "anisotropy_energy_meV_per_magnetic_atom": 0.34, "easy_axis": "c", "direction_is_clear_of_the_k_point_error": true, "anisotropy_field_T": 2.6, "magnetic_hardness_parameter": 1.85, "bound_on_the_energy_product_kJ_per_m3": 29, "spin_magnetisation_T": 0.38, "orbital_moments_μB": {"spins along c": {"Cr": -0.028, "Ag": 0.002, "Au1": 0.01, "Au2": 0.006, "Au3": 0.014}, "spins along a": {"Cr": -0.029, "Ag": 0.003, "Au1": 0.018, "Au2": 0.013, "Au3": 0.011}}}, "ground_state": {"method": "r²SCAN", "program": "dft", "energy_above_hull_meV_per_atom": 12, "magnetic_order": "ferromagnetic"}, "notes_on_the_results": {"notes": ["Spin–orbit coupling is added to the collinear state by second variation. In r²SCAN the spin moments within atomic spheres are Cr 3.87, Au1 0.08, Au2 0.04, Au3 0.06 μB.", "The easy axis is c. Spins at right angles to it, along a, cost 0.342 meV per magnetic atom more, so K = 0.398 MJ/m³, to within about 0.031 from the k-points and how they are summed.", "In meV per magnetic atom, the energy along a less that along c is made of +0.375 from spin–orbit coupling in second variation with smearing, +0.016 from removing the smearing and −0.049 from the dipolar fields between the atoms (without a sample's shape). Half the change in each element's spin–orbit energy is Cr −0.075, Ag +0.067, Au +0.322. That splits what two elements cause together equally between them, and would add up to the first part if second order were exact.", "Orbital moments are means over a site's atoms, projected on orthogonalised (Löwdin) atomic orbitals, in second variation, and positive where parallel to the atom's spin.", "The dipolar part is summed over the spin density of the run without spin–orbit coupling. It leaves out each atom's field on itself, taking an atom to be all the points that lie nearest to it.", "In its projected form, r²SCAN sees the spin density only along the direction that is being tested, so a tilt of the spins away from that direction has no exchange field.", "The finest k-mesh has 10,935 points. The directions' energies are summed on it by tetrahedra, which have no smearing but converge more slowly with the k-mesh. The density, the spin and orbital moments and the elements' shares have a Gaussian smearing of 0.1 eV. The PAW data and the cutoff, of 528 eV, are the defaults of the DFT code."]}, "run_times": {"this_property": ["r²SCAN single point (8 atoms, 405 k-points, spin-polarised): 55 s on 4 vCPUs (Intel Xeon).", "NumPy and SciPy, dipolar sum over the spin density: 9 s on 4 vCPUs (Intel Xeon).", "r²SCAN single point with force-theorem magnetic anisotropy, continued from the converged state, 2 runs (8 atoms, 405 k-points, spin-polarised): 10 min (3,240-point k-mesh for the non-self-consistent bands) and 17 min (10,935-point k-mesh for the non-self-consistent bands) on 4 vCPUs (Intel Xeon).", "Together these used 1.9 vCPU-hours."]}}